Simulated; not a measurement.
{"formula": "Hf3O3N2", "space_group": "Cmc2_1", "property": "elastic stiffness", "method": {"name": "r²SCAN, from the stresses under strains of about 1% with the atoms relaxed, at 0 K", "program": "dft", "known_error": "In our tests of r²SCAN on semiconductors and insulators without moments, the bulk modulus was typically 6% from the measured one (167 crystals), and the shear modulus 4%, mostly too high (57)."}, "notes": ["The constants are the independent ones, in Voigt's notation, with x along a and y in the plane of a and b.", "The first three moduli are a polycrystal's, as Hill's means of Reuss's and Voigt's bounds, and they give the sound speeds and the Debye temperature. The hydrostatic bulk modulus is a single crystal's, in the limit of zero pressure. The minimum conductivity is Cahill's estimate of what vibrations alone would carry in the same solid fully disordered, at high temperature, and isn't the crystal's.", "An elastically stable crystal can still have unstable vibrations.", "The values leave out spin–orbit coupling.", "The remaining notes are on the crystal's structure and ground state.", "The gap in r²SCAN is typically 20 to 30% too narrow, by our tests."], "values": {"bulk_modulus_GPa": 193, "shear_modulus_GPa": 79.7, "young_modulus_GPa": 210, "poisson_ratio": 0.32, "elastically_stable": true, "elastic_constants_GPa": {"C11": 319, "C12": 158, "C13": 126, "C22": 346, "C23": 104, "C33": 306, "C44": 96.4, "C55": 95.8, "C66": 39.5}, "density_g_per_cm3": 9.07, "hydrostatic_bulk_modulus_GPa": 192, "bulk_modulus_bounds_GPa": [192, 194], "shear_modulus_bounds_GPa": [74.2, 85.1], "universal_anisotropy_index": 0.74, "bulk_over_shear_modulus": 2.43, "young_moduli_along_x_y_z_GPa": [224, 261, 249], "linear_compressibilities_along_x_y_z_per_TPa": [1.53, 1.56, 2.11], "longitudinal_sound_speed_km_per_s": 5.75, "transverse_sound_speed_km_per_s": 2.96, "mean_sound_speed_km_per_s": 3.32, "debye_temperature_K": 410, "minimum_lattice_thermal_conductivity_W_per_m_K": 1.1}, "structure": {"cell": {"a": 3.939, "b": 10.621, "c": 10.708}, "sites": [["Hf", "4a", 0, 0.1362, 0], ["Hf", "4a", 0, 0.1363, 0.3851], ["Hf", "4a", 0, 0.1847, 0.6949], ["O", "4a", 0, 0.0438, 0.5631], ["O", "4a", 0, 0.2455, 0.2066], ["O", "4a", 0, 0.309, 0.8646], ["N", "4a", 0, 0.0475, 0.8316], ["N", "4a", 0, 0.294, 0.5213]], "relaxed_in": "r²SCAN", "starting_structure": "a calculated one from the Alexandria database"}, "ground_state": {"method": "r²SCAN", "program": "dft", "energy_above_hull_meV_per_atom": 89, "magnetic_order": "none"}, "notes_on_the_results": {"notes": ["The remaining notes are on the crystal's structure and ground state.", "The crystal lies 89 meV per atom above another structure of this formula, one from our own calculations in space group Cmc2_1 too but with its atoms arranged differently."]}, "run_times": {"this_property": ["r²SCAN relaxation in a fixed cell for the elastic constants, 7 runs (16 atoms, 80 k-points): from 23 s (6 steps) to 39 s (5 steps) on 16 vCPUs (Intel Xeon), summing to 3.7 min."]}}